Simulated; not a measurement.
{"formula": "RhSbSe4", "space_group": "C2/m", "property": "band gap", "method": {"name": "HSE06, without phonons or spin–orbit coupling, but for the values that name the coupling", "program": "dft"}, "notes": ["The change that spin–orbit coupling makes to the gap is from HSE06 made self-consistent with it.", "Coordinates of k are in the reciprocal axes of the conventional cell."], "values": {"band_gap_eV": 0.63, "gap_type": "indirect", "valence_top_at": "Γ", "conduction_bottom_at": "zone-boundary point k = (0.5, 0.5, −0.5)", "least_direct_gap_eV": 0.94, "least_direct_gap_at": "Γ", "band_gap_with_spin_orbit_eV": 0.58, "least_direct_gap_with_spin_orbit_eV": 0.89}, "structure": {"cell": {"a": 11.935, "b": 3.738, "c": 6.463, "beta": 100.68}, "sites": [["Rh", "2a", 0, 0, 0], ["Sb", "2d", 0, 0.5, 0.5], ["Se", "4i", 0.1279, 0, 0.3518], ["Se", "4i", 0.3839, 0, 0.1098]], "relaxed_in": "r²SCAN+rVV10", "starting_structure": "a calculated one from the Alexandria database"}, "ground_state": {"method": "r²SCAN+rVV10", "program": "dft", "energy_above_hull_meV_per_atom": 0, "band_gap_eV": 0.43, "band_gap_with_spin_orbit_eV": 0.39, "magnetic_order": "none"}, "notes_on_the_results": {"on_the_method": {"known_error": "In our tests on 13 compounds of Ru, Rh or Os without moments, to which it gave under 2.3 eV, HSE06's gap was always wider than the measured one, by 0.35 eV on average."}}, "run_times": {"this_property": ["HSE06 single point with band energies, 2 runs (6 atoms): 9 s (30 k-points, bands at 1 k-point) and 30 s (135 k-points, bands at 6 k-points) on 16 vCPUs (AMD EPYC).", "HSE06 single point (6 atoms, 135 k-points): 59 s on 16 vCPUs (AMD EPYC).", "HSE06+SOC single point with band energies (6 atoms, 30 k-points, bands at 1 k-point): 55 s on 16 vCPUs (AMD EPYC).", "Together these used 41 vCPU-minutes."]}}